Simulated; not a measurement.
{"material": "MgY on In₂AsP(110)", "family": "metallic compounds on III–V and II–VI semiconductors", "design": {"semiconductor": "In2AsP", "face": "(110)", "contact": "MgY"}, "name": "MgY on In₂AsP(110)", "semiconductor": "In2AsP", "semiconductor_face": "(110)", "contact": "MgY", "contact_structure": "relaxed from COD 1539461", "contact_space_group": "Pm-3m", "spin": "none, so any magnetic order is left out", "terminating_element": null, "segregated_element": null, "method": "Periodic cells of alternating semiconductor and contact, each with two interfaces and its own orientation of the contact, which takes the strain. The learned potential PET-MAD chose each cell's endings and arrangement. Our DFT code then relaxed all but the semiconductor's middle in r²SCAN (PAW, 480 eV). A barrier joins r²SCAN's Fermi level to the bulk's HSE06 band edges through the electrostatic potential in that middle, with spin–orbit coupling in the valence edge. It and the interface energy are means of the cell's two interfaces. The interface energy is against the bulk semiconductor and the strained contact, whose strain energy is the learned potential's, at the chemical potentials given, which are in the middle of any range that is left free, and against the pure element for any added atoms. That with no reservoir has each cell at the potentials that favour it least, of those that the two crystals allow with the difference between the two mixed elements held as given. A relaxation has settled once its forces are under 0.12 eV/Å and the next step promises under 0.03 eV, or once they are under 0.35 eV/Å and two steps have gained under 0.03 eV.", "check_against_measurements": {"summary": "This method failed its comparison with measurements on such contacts. Against 47 published barriers of cleanly laid contacts on III–V crystals, nearly all pure metals and two on an antimony-covered face, it was 0.30 eV off (root mean square), and 0.19 eV too low on average. The difference between two contacts on one crystal was 0.22 eV off, which is worse than the 0.17 eV of predicting none, though the difference between two semiconductors under one metal did beat that. These compounds, the ordered alloys and interface energies are unchecked. So these values are this method's, and aren't known to be a real contact's.", "properties": {}}, "notes": ["arsenic's chemical potential is against its layers as r²SCAN relaxed them, which lie much further apart than in grey arsenic", "every interface is clean and at 0 K; the search lets the outer 3 to 4 Å of each crystal mix, which for a reactive metal can take up most or all of the contact, as that may be only 11 Å thick", "the search is short and can miss the lowest arrangement, and the barriers have no image lowering or band bending", "the k-mesh is shifted to leave out the zone's centre, so states at a band's very edge aren't sampled; a negative barrier means that the Fermi level lies in the band, and its size is rough", "VASP supplied the band edges' small steps from the k-mesh to the true extrema, and the spin–orbit shift", "the two mixed elements' chemical potentials differ as the energies of formation of InAs and InP do, or as nearly as the contact allows", "In₂AsP is an ordered crystal, which stands for the alloy with equal parts"], "caution": "Some of these results are doubtful; see the notes after them.", "electron_barrier_eV": -0.47, "hole_barrier_eV": 1.22, "hse06_band_gap_eV": 0.75, "interface_energy_J_per_m2": -2.26, "interface_energy_with_no_reservoir_J_per_m2": -1.96, "values_are": "means over the cells", "cells_without_a_result": 0, "barrier_standard_error_eV": 0.14, "barrier_standard_error_is": "from the 0.14 eV by which such a contact's cells usually scatter", "chemical_potentials_against_the_elements_eV": {"In": -0.37, "As": -0.39, "P": -0.37, "Mg": -0.13, "Y": -0.13}, "cells": [{"contact_face": "(110)", "contact_strains_percent": [-3.6, -3.7], "area_angstrom2": 76.5, "formula": "As18In30Mg24P19Y26", "electron_barrier_eV": -0.47, "hole_barrier_eV": 1.22, "interface_energy_J_per_m2": -2.26, "rough_electron_barriers_at_the_semiconductors_upper_and_lower_faces_from_the_field_in_its_middle_eV": [-0.41, -0.53], "depth_of_the_deepest_atom_whose_bonding_differs_from_the_bulks_angstrom": 4.2, "k_mesh": [4, 4, 1], "largest_force_eV_per_angstrom": 0.072, "relaxation_settled": true, "thickest_mixed_layer_angstrom": 6.6, "contact_atoms": 50, "contact_atoms_over_3.6_angstrom_from_the_semiconductors": 16, "structure_from_the_learned_potential": {"lattice_angstrom": [[4.248, 6.001, 0.0], [-8.496, 6.001, 0.0], [2.249, 0.802, 39.729]], "species": ["Y", "Y", "Mg", "Y", "Mg", "Mg", "Mg", "Y", "P", "P", "P", "Mg", "Mg", "Y", "Y", "Y", "Y", "Mg", "P", "As", "As", "Y", "In", "In", "As", "In", "Mg", "In", "P", "P", "In", "P", "In", "As", "As", "As", "In", "In", "In", "In", "P", "In", "P", "In", "P", "As", "As", "As", "In", "In", "In", "In", "P", "In", "P", "In", "P", "As", "As", "As", "In", "In", "In", "In", "P", "In", "P", "In", "P", "In", "In", "In", "As", "As", "As", "Y", "Y", "P", "Y", "In", "In", "In", "P", "P", "Y", "As", "Mg", "Mg", "Y", "Y", "Mg", "Mg", "As", "Y", "Mg", "Mg", "Y", "Mg", "Y", "As", "Mg", "Y", "Mg", "Y", "Mg", "Y", "Mg", "Y", "Mg", "Y", "Mg", "Y", "Mg", "Y", "Mg", "Y", "Mg"], "cartesian_positions_angstrom": [[3.573, 5.527, -16.288], [-6.836, 8.39, -16.155], [-3.565, 8.636, -16.098], [-0.36, 8.394, -15.815], [0.422, 5.334, -15.787], [-1.485, 2.53, -15.787], [-6.002, 5.304, -15.874], [-2.834, 5.527, -15.613], [2.327, 4.285, -14.148], [-1.035, 6.549, -13.87], [-2.92, 3.525, -13.637], [-4.95, 7.684, -13.577], [-7.647, 6.219, -13.614], [-0.055, 3.375, -13.006], [1.552, 6.816, -12.92], [-1.252, 9.281, -12.411], [-2.47, 5.768, -11.605], [-5.367, 10.29, -11.62], [-3.759, 8.343, -11.308], [-0.221, 0.8, -11.316], [-0.062, 7.353, -10.681], [-6.133, 7.235, -10.24], [0.51, 4.707, -10.175], [-1.739, 2.649, -10.012], [-4.746, 4.812, -9.862], [-3.113, 9.62, -9.043], [-0.053, 8.651, -8.451], [0.168, 5.709, -7.59], [-6.407, 7.643, -7.541], [-2.076, 1.532, -7.502], [-8.403, 5.937, -7.518], [-2.134, 7.551, -7.478], [-4.332, 6.13, -7.391], [-4.248, 4.501, -5.309], [-4.248, 10.502, -5.309], [0.0, 4.501, -5.309], [-2.124, 8.954, -5.309], [-6.372, 8.954, -5.309], [-2.124, 2.953, -5.309], [-4.248, 6.048, -3.186], [-2.124, 7.501, -3.186], [0.0, 0.047, -3.186], [-6.372, 7.501, -3.186], [0.0, 6.048, -3.186], [-2.124, 1.5, -3.186], [-4.248, 4.501, -1.062], [-4.248, 10.502, -1.062], [0.0, 4.501, -1.062], [-2.124, 8.954, -1.062], [-6.372, 8.954, -1.062], [-2.124, 2.953, -1.062], [-4.248, 6.048, 1.062], [-2.124, 7.501, 1.062], [0.0, 0.047, 1.062], [-6.372, 7.501, 1.062], [0.0, 6.048, 1.062], [-2.124, 1.5, 1.062], [-4.248, 4.501, 3.186], [-4.248, 10.502, 3.186], [0.0, 4.501, 3.186], [-2.124, 8.954, 3.186], [-6.372, 8.954, 3.186], [-2.124, 2.953, 3.186], [-4.248, 6.048, 5.309], [-2.124, 7.501, 5.309], [0.0, 0.047, 5.309], [-6.372, 7.501, 5.309], [0.0, 6.048, 5.309], [-2.124, 1.5, 5.309], [-2.108, 3.003, 7.287], [-6.392, 8.868, 7.44], [-2.173, 8.822, 7.449], [-4.243, 10.656, 7.519], [-4.22, 4.614, 7.559], [-0.002, 4.693, 7.593], [2.219, 5.302, 9.502], [-6.169, 5.015, 9.648], [-2.105, 2.072, 9.79], [-2.248, 4.868, 9.893], [0.58, 1.677, 9.974], [-5.157, 7.986, 10.218], [-2.208, 7.935, 10.173], [-4.113, 10.29, 11.173], [0.036, 5.039, 11.447], [0.391, 7.695, 11.945], [-4.197, 4.548, 12.153], [-0.83, 2.795, 12.225], [-4.152, 7.082, 12.778], [2.2, 3.916, 12.856], [-7.396, 6.369, 12.798], [-2.296, 9.294, 12.869], [-1.604, 5.603, 13.43], [2.552, 6.629, 13.789], [-4.555, 4.702, 15.149], [0.546, 7.484, 15.443], [-5.802, 7.849, 15.378], [-0.477, 2.357, 15.652], [-3.686, 10.82, 15.529], [-2.587, 7.795, 15.68], [-1.706, 5.021, 16.07], [1.809, 4.784, 16.074], [-0.401, 6.272, 18.426], [-1.503, 9.34, 18.25], [-4.712, 9.269, 18.222], [2.823, 6.35, 18.357], [-2.616, 3.273, 18.371], [-3.665, 6.246, 18.251], [-6.77, 6.292, 18.118], [0.654, 3.243, 18.598], [1.705, 4.819, 21.183], [0.578, 7.801, 21.249], [-2.574, 7.767, 20.996], [-3.607, 10.78, 20.8], [-0.478, 1.774, 21.14], [-1.457, 4.786, 21.168], [-4.663, 4.83, 20.96], [-5.787, 7.816, 20.816]]}, "structure_relaxed_in_r2scan": {"lattice_angstrom": [[4.248, 6.001, 0.0], [-8.496, 6.001, 0.0], [2.253, 0.77, 39.691]], "species": ["Y", "Y", "Mg", "Y", "Mg", "Mg", "Mg", "Y", "P", "P", "P", "Mg", "Mg", "Y", "Y", "Y", "Y", "Mg", "P", "As", "As", "Y", "In", "In", "As", "In", "Mg", "In", "P", "P", "In", "P", "In", "As", "As", "As", "In", "In", "In", "In", "P", "In", "P", "In", "P", "As", "As", "As", "In", "In", "In", "In", "P", "In", "P", "In", "P", "As", "As", "As", "In", "In", "In", "In", "P", "In", "P", "In", "P", "In", "In", "In", "As", "As", "As", "Y", "Y", "P", "Y", "In", "In", "In", "P", "P", "Y", "As", "Mg", "Mg", "Y", "Y", "Mg", "Mg", "As", "Y", "Mg", "Mg", "Y", "Mg", "Y", "As", "Mg", "Y", "Mg", "Y", "Mg", "Y", "Mg", "Y", "Mg", "Y", "Mg", "Y", "Mg", "Y", "Mg", "Y", "Mg"], "cartesian_positions_angstrom": [[3.565, 5.575, -16.212], [-6.842, 8.429, -16.151], [-3.578, 8.663, -16.06], [-0.374, 8.415, -15.832], [0.417, 5.381, -15.766], [-1.516, 2.569, -15.795], [-5.988, 5.336, -15.906], [-2.815, 5.526, -15.639], [2.317, 4.281, -14.122], [-1.095, 6.633, -13.855], [-2.918, 3.526, -13.627], [-4.962, 7.66, -13.554], [-7.606, 6.24, -13.555], [-0.055, 3.343, -13.009], [1.546, 6.824, -12.929], [-1.272, 9.218, -12.431], [-2.466, 5.745, -11.633], [-5.315, 10.281, -11.661], [-3.742, 8.32, -11.292], [-0.242, 0.783, -11.266], [-0.057, 7.335, -10.65], [-6.143, 7.251, -10.256], [0.556, 4.679, -10.21], [-1.788, 2.697, -10.013], [-4.741, 4.801, -9.837], [-3.116, 9.635, -9.049], [-0.067, 8.654, -8.422], [0.188, 5.704, -7.628], [-6.397, 7.655, -7.53], [-2.071, 1.548, -7.49], [-8.402, 5.948, -7.555], [-2.128, 7.548, -7.453], [-4.329, 6.139, -7.428], [-4.248, 4.501, -5.309], [-4.248, 10.502, -5.309], [0.0, 4.501, -5.309], [-2.124, 8.954, -5.309], [-6.372, 8.954, -5.309], [-2.124, 2.953, -5.309], [-4.248, 6.048, -3.186], [-2.124, 7.501, -3.186], [0.0, 0.047, -3.186], [-6.372, 7.501, -3.186], [0.0, 6.048, -3.186], [-2.124, 1.5, -3.186], [-4.248, 4.501, -1.062], [-4.248, 10.502, -1.062], [0.0, 4.501, -1.062], [-2.124, 8.954, -1.062], [-6.372, 8.954, -1.062], [-2.124, 2.953, -1.062], [-4.248, 6.048, 1.062], [-2.124, 7.501, 1.062], [0.0, 0.047, 1.062], [-6.372, 7.501, 1.062], [0.0, 6.048, 1.062], [-2.124, 1.5, 1.062], [-4.248, 4.501, 3.186], [-4.248, 10.502, 3.186], [0.0, 4.501, 3.186], [-2.124, 8.954, 3.186], [-6.372, 8.954, 3.186], [-2.124, 2.953, 3.186], [-4.248, 6.048, 5.309], [-2.124, 7.501, 5.309], [0.0, 0.047, 5.309], [-6.372, 7.501, 5.309], [0.0, 6.048, 5.309], [-2.124, 1.5, 5.309], [-2.087, 3.028, 7.297], [-6.373, 8.826, 7.492], [-2.141, 8.81, 7.454], [-4.253, 10.639, 7.512], [-4.225, 4.604, 7.531], [0.034, 4.694, 7.597], [2.239, 5.368, 9.504], [-6.249, 5.055, 9.598], [-2.169, 2.131, 9.823], [-2.275, 4.912, 9.892], [0.523, 1.674, 9.863], [-5.184, 7.983, 10.277], [-2.261, 7.967, 10.188], [-4.114, 10.294, 11.16], [-0.001, 5.091, 11.488], [0.349, 7.755, 11.965], [-4.238, 4.628, 12.154], [-0.823, 2.803, 12.16], [-4.205, 7.154, 12.878], [2.185, 3.949, 12.817], [-7.415, 6.407, 12.736], [-2.307, 9.358, 12.89], [-1.67, 5.628, 13.409], [2.535, 6.628, 13.82], [-4.569, 4.72, 15.166], [0.561, 7.515, 15.499], [-5.814, 7.87, 15.407], [-0.484, 2.343, 15.667], [-3.691, 10.839, 15.51], [-2.57, 7.816, 15.664], [-1.667, 5.022, 16.065], [1.829, 4.804, 16.05], [-0.342, 6.234, 18.433], [-1.497, 9.279, 18.238], [-4.713, 9.294, 18.23], [2.866, 6.366, 18.361], [-2.619, 3.291, 18.419], [-3.603, 6.292, 18.267], [-6.712, 6.229, 18.13], [0.671, 3.19, 18.565], [1.714, 4.819, 21.198], [0.586, 7.785, 21.222], [-2.556, 7.785, 20.957], [-3.598, 10.809, 20.822], [-0.48, 1.789, 21.163], [-1.463, 4.811, 21.181], [-4.652, 4.828, 20.946], [-5.794, 7.796, 20.809]]}}], "notes_on_the_results": {"notes": ["in cell 1 the two interfaces together are rich in the semiconductor's anions, as the search could choose among a face's endings and add atoms; a real contact with fewer to draw on could have another barrier", "at electron barriers under 0.10 eV the Fermi level is inside r²SCAN's own conduction band, whose electrons may hold the barrier up", "in its cell the two crystals have mixed, so the interface isn't abrupt: the barrier there is that of the mixed layer found, and not of the contact's own crystal and face, and the interface energy includes the heat of that reaction, as far as this thin cell and short search let it go", "the search could add or remove atoms at the chemical potentials given, as if from a reservoir, and the interface energy includes what that gained; had the two crystals been their only source, with pure elements left over or the alloy's proportions shifted, the same cells would give −1.96 J/m², or less if those elements reacted in turn"]}, "run_times": ["structure search with the learned potential PET-MAD, 2 runs (117 to 144 atoms): 668 to 803 s each on 16 vCPUs (AMD EPYC).", "r²SCAN relaxation in our DFT code (117 atoms): 126 s on 16 vCPUs (Intel Xeon).", "r²SCAN single point in our DFT code (117 atoms): 683 s on 16 vCPUs (AMD EPYC)."]}